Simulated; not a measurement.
{"formula": "Sc5SbTe4", "space_group": "I4/m", "property": "band gap", "method": {"name": "HSE06, without phonons or spin–orbit coupling", "program": "dft", "known_error": "In our tests HSE06 closed several narrow gaps, of up to 0.3 eV, and an optical one of 0.75 eV. A zero can also be false where the real crystal has a lower symmetry."}, "notes": ["The calculation keeps the crystal's symmetry, so it could miss a gap that needs orbitals or charges to order, or atoms to pair."], "values": {"band_gap_eV": 0.0, "band_gap_with_spin_orbit_eV": null}, "structure": {"cell": {"a": 9.273, "c": 5.858}, "sites": [["Sc", "2a", 0, 0, 0], ["Sc", "8h", 0.2092, 0.4001, 0], ["Sb", "2b", 0, 0, 0.5], ["Te", "8h", 0.0968, 0.6976, 0]], "relaxed_in": "r²SCAN+rVV10", "starting_structure": "a calculated one from the Alexandria database"}, "ground_state": {"method": "r²SCAN+rVV10", "program": "dft", "energy_above_hull_meV_per_atom": 53, "band_gap_eV": 0.0, "band_gap_with_spin_orbit_eV": 0.0, "magnetic_order": "none"}, "notes_on_the_results": {"notes": ["HSE06 with spin–orbit coupling wasn't run, since so plain a metal would have no gap with it either."]}, "run_times": {"this_property": ["HSE06 single point with band energies (10 atoms, 81 k-points, bands at 8 k-points): 2.4 min on 16 vCPUs (AMD EPYC)."]}}